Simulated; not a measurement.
{"formula": "Ag2PdO2", "space_group": "Immm", "property": "Seebeck coefficient against doping and temperature", "of": {"carriers": "electrons"}, "method": {"name": "Boltzmann equation at a constant relaxation time, on HSE06's bands with spin–orbit coupling, as our own script fitted them to its levels and r²SCAN's", "program": "The DFT code and BoltzTraP2 26.3.1", "known_error": "In our tests on 16 doped crystals with gaps under 1 eV in r²SCAN, it missed 66 measured coefficients by 20 μV/K in the median, and nine in ten by under 70."}, "notes": ["BoltzTraP2 interpolated the bands from 401 k-points that symmetry leaves distinct, and misses further points near the edges by about 1 meV.", "Each mass is that of one parabolic band with as many electrons and the same conductivity or Seebeck coefficient. Those are of the electrons alone, and count the undoped crystal's own among them.", "The values without an axis are for grains of all orientations side by side.", "While one sign of carrier conducts, the coefficient depends on how the relaxation time changes with energy, and not on its length. The second set of values has scattering in proportion to the density of states, which in doped crystals missed measurements by more, nearly always falling short, and sometimes had the wrong sign.", "Doping only moves the Fermi level in the static crystal's bands, which is crude at 10²¹ per cm³. Phonon drag and polarons are left out, and whether the crystal can be so doped or so heated isn't calculated.", "The remaining notes are on the crystal's structure and ground state.", "r²SCAN puts Cu's and Ag's filled d levels too high, so such a compound's gap is typically 0.8 to 1.5 eV too narrow, and can close."], "caution": "Some of these results are doubtful; see the notes after them.", "values": {"net_doping_per_cm3": [1e+18, 1e+19, 1e+20, 1e+21], "seebeck_coefficient_microvolt_per_K": {"300 K": [-419, -227, -76, -34], "600 K": [-512, -316, -141, -65], "900 K": [-554, -379, -198, -93]}, "seebeck_coefficient_with_scattering_by_density_of_states_microvolt_per_K": {"300 K": [-370, -183, -49, -8], "600 K": [-459, -264, -93, -9], "900 K": [-505, -312, -129, -18]}, "seebeck_coefficient_by_axis_microvolt_per_K": {"a": {"300 K": [-416, -224, -73, -38], "600 K": [-507, -311, -137, -71], "900 K": [-535, -376, -197, -98]}, "b": {"300 K": [-421, -229, -78, -33], "600 K": [-514, -318, -143, -65], "900 K": [-559, -380, -198, -94]}, "c": {"300 K": [-420, -229, -78, -32], "600 K": [-514, -318, -143, -59], "900 K": [-568, -380, -197, -83]}}, "conductivity_over_relaxation_time_1e18_per_ohm_m_s": {"300 K": [0.051, 0.51, 4.9, 43], "600 K": [0.049, 0.49, 4.8, 42], "900 K": [0.049, 0.48, 4.7, 40]}, "conductivity_over_relaxation_time_by_axis_1e18_per_ohm_m_s": {"a": {"300 K": [0.048, 0.47, 4.4, 39], "600 K": [0.045, 0.45, 4.2, 38], "900 K": [0.045, 0.42, 4.1, 37]}, "b": {"300 K": [0.068, 0.68, 6.7, 57], "600 K": [0.067, 0.67, 6.6, 56], "900 K": [0.068, 0.66, 6.4, 55]}, "c": {"300 K": [0.037, 0.37, 3.6, 32], "600 K": [0.036, 0.36, 3.5, 30], "900 K": [0.036, 0.35, 3.4, 29]}}, "undoped_seebeck_coefficient_microvolt_per_K": {"600 K": -143, "900 K": -144}, "undoped_seebeck_coefficient_with_scattering_by_density_of_states_microvolt_per_K": {"600 K": -814, "900 K": -574}, "undoped_seebeck_coefficient_by_axis_microvolt_per_K": {"a": {"600 K": 270, "900 K": 90}, "b": {"600 K": -350, "900 K": -215}, "c": {"600 K": -755, "900 K": -478}}, "undoped_conductivity_over_relaxation_time_1e18_per_ohm_m_s": {"600 K": 0.00017, "900 K": 0.011}, "undoped_conductivity_over_relaxation_time_by_axis_1e18_per_ohm_m_s": {"a": {"600 K": 0.00023, "900 K": 0.013}, "b": {"600 K": 0.00021, "900 K": 0.014}, "c": {"600 K": 8.7e-05, "900 K": 0.0062}}, "undoped_carriers_of_each_sign_per_cm3": {"600 K": 2100000000000000.0, "900 K": 1.5e+17}, "fermi_level_above_the_conduction_band_bottom_eV": {"300 K": [-0.06, 0.01, 0.13, 0.48], "600 K": [-0.18, -0.05, 0.11, 0.47], "900 K": [-0.32, -0.13, 0.08, 0.45]}, "conductivity_mass_in_electron_masses": {"300 K": [0.55, 0.56, 0.58, 0.66], "600 K": [0.57, 0.57, 0.59, 0.68], "900 K": [0.59, 0.59, 0.61, 0.7]}, "seebeck_mass_in_electron_masses": {"300 K": [0.56, 0.56, 0.57, 1.1], "600 K": [0.58, 0.58, 0.6, 1.1], "900 K": [0.63, 0.63, 0.68, 1.1]}, "highest_power_factor_over_relaxation_time_1e10_W_per_m_K2_s": {"300 K": 5.1, "600 K": 18, "900 K": 35}, "doping_at_that_power_factor_per_cm3": {"300 K": 9e+20, "600 K": 1e+21, "900 K": 1e+21}, "seebeck_coefficient_at_that_power_factor_microvolt_per_K": {"300 K": -36, "600 K": -65, "900 K": -93}, "with_a_coefficient_of_at_least_100_microvolt_per_K": {"highest_power_factor_over_relaxation_time_1e10_W_per_m_K2_s": {"300 K": 3.2, "600 K": 10, "900 K": 33}, "doping_at_that_power_factor_per_cm3": {"300 K": 4e+19, "600 K": 2e+20, "900 K": 8e+20}, "seebeck_coefficient_at_that_power_factor_microvolt_per_K": {"300 K": -132, "600 K": -101, "900 K": -101}}, "gap_of_these_bands_eV": 1.1}, "structure": {"cell": {"a": 3.01, "b": 4.554, "c": 9.938}, "sites": [["Ag", "4i", 0, 0, 0.3576], ["Pd", "2a", 0, 0, 0], ["O", "4j", 0.5, 0, 0.1392]], "relaxed_in": "r²SCAN", "starting_structure": "a measured one from the Crystallography Open Database"}, "ground_state": {"method": "r²SCAN", "program": "dft", "energy_above_hull_meV_per_atom": 33, "magnetic_order": "none"}, "notes_on_the_results": {"notes": ["The bands are r²SCAN's, corrected by a fit to HSE06's own levels at 69 k-points. Near the edges the fit misses a point that is left out of it by about 4 meV, on average.", "The bands have a gap of 1.10 eV, against a gap of 0.25 eV in r²SCAN with spin–orbit coupling.", "Within 0.3 eV of their bottom, the conduction bands have minima at Γ (one valley).", "The undoped crystal's own electrons and holes change the coefficient by 10 μV/K or more up to 10¹⁸ per cm³ at 900 K, and the second set's often at heavier doping and lower temperature too. Those values hang on the gap, and on giving electrons and holes the same relaxation time.", "The undoped values hang on the gap, and the coefficient above all on the assumption that electrons and holes have the same relaxation time. At 600 K they hold only for a perfect crystal, since a real one's defects can outnumber so few carriers. At 600 K the coefficient can be tens of μV/K off, since the sums count no state over 18 kT from the Fermi level. At 300 K the gap is too wide for the sums to give them.", "The highest power factor is sought among the dopings of 10¹⁷ to 10²¹ per cm³ that give the coefficient the carriers' own sign, and leave the Fermi level within 0.5 eV of the gap. At 600 and 900 K it is still rising at one of those limits. At 300, 600 and 900 K its coefficient is under 100 μV/K in size, so the carriers' own conduction of heat would leave a poor thermoelectric."]}, "run_times": {"this_property": ["r²SCAN+SOC single point with band energies, 4 runs (5 atoms, 320 k-points): from 9 s (bands at 47 k-points) to 15 s (bands at 194 k-points) on 16 vCPUs (AMD EPYC), summing to 49 s.", "r²SCAN+SOC single point with band energies, 2 runs (5 atoms, 320 k-points): 24 s (bands at 37 k-points) and 36 s (bands at 21 k-points) on 4 vCPUs.", "Gaussian-process model of a hybrid's correction to the bands, 3 runs: 1 s each on 4 vCPUs (AMD EPYC), summing to 3 s.", "HSE06+SOC single point with band energies, 2 runs (5 atoms, 72 k-points, light settings): 42 s (bands at 20 k-points) and 46 s (bands at 28 k-points) on 16 vCPUs (AMD EPYC).", "BoltzTraP2, band interpolation and Boltzmann transport (5 atoms, 4 bands, 401 irreducible k-points): 6 s on 4 vCPUs (AMD EPYC).", "BoltzTraP2, band interpolation and search for valleys (5 atoms, 4 bands, 401 irreducible k-points): 5 s on 4 vCPUs (AMD EPYC).", "Together these used 41 vCPU-minutes."]}}